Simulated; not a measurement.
{"material": "amorphous B₀.₉Ti₀.₁O₁.₅₅ on 4H-SiC", "family": "amorphous insulators on GaN and silicon carbide", "design": {"channel": "4H-SiC", "host": "B", "guest": "Ti", "share": 0.1, "nitrogen": 0}, "what": "one periodic stack of amorphous B₀.₉Ti₀.₁O₁.₅₅ and 4H-SiC(0001), with two interfaces", "formula": "Ti5B42C120H24O85Si120", "method": "Quenched from the melt with the learned potential PET-MAD, and partly relaxed in r²SCAN with the channel's inner planes held. The barriers use this stack's line-up, HSE06 edges for the channel, and dielectric-dependent PBE0 edges for the vibrating glass. The channel is two mirrored halves, whose backs are capped with hydrogen and face each other across a gap.", "check_against_measurements": {"summary": "Barriers for holes were compared with 18 photoemission values from three groups, mostly of simple oxides on GaN. A change of insulator within one group's values was 0.63 eV off, against 1.03 eV for predicting no change, but among the metal oxides alone it was hardly better than predicting no change. Barriers for electrons failed the same check (1.6 eV off, no better than no change), and oxynitrides, the interface's own dipole and the other properties are unchecked.", "properties": {"barrier for holes": {"bar": "missed, with an error in a change of 0.63 eV, where 0.5 was allowed and predicting no change gives 1.03", "least_change_taken_as_resolved": "0.65 eV"}}, "failed": {"barrier for electrons": "an error in a change of 1.63 eV, against a bar of 0.50 and 1.60 for predicting no change"}}, "known_limit": "Against 12 measured cases on GaN and SiC, ten of this method's conduction edges were within about 0.8 eV, as often high as low. MgO's was about 3 eV too low, and that of an oxide of Al and Ti 1.5 eV too high. So a change in the barrier for electrons between insulators was no better than predicting none.", "caveats": ["By our own rule, a cell is partly crystallised if its cations' strongest Bragg peak is over half a perfect crystal's. Glassy ones have 0.15 to 0.4 of it, and some lie between.", "The hybrid's gaps of these glasses can miss those of real films by about 2 eV either way. Silica's is 9.9 eV against a measured 8.9 (Afanas'ev and Stesmans, 2000), and MgO's barriers on GaN are 2.3 eV for holes and 0.1 for electrons, against a measured 1.2 and 2.8 (Supardan and colleagues, 2019)."], "quench_ps": 13.8, "partly_crystallised": false, "strongest_bragg_peak_of_the_cations": 0.156, "barriers_ev": {"electrons": 2.255, "holes": 3.28}, "r2scan_gap_at_one_k_point_ev": 2.963, "largest_force_left_ev_angstrom": 0.247, "structure_from_learned_potential": {"lattice_angstrom": [[9.228, 5.328, 0.0], [-9.228, 5.328, 0.0], [0.0, 0.0, 47.93]], "sites_fractional": [["Si", 0.9994, 0.4916, 0.5736], ["Si", 0.1615, 0.8308, 0.5716], ["Si", 0.0003, 0.0027, 0.5705], ["Si", 0.165, 0.3372, 0.573], ["Si", 0.3397, 0.6761, 0.5724], ["Si", 0.3335, 0.169, 0.5727], ["Si", 0.5053, 0.5074, 0.5724], ["Si", 0.6676, 0.829, 0.571], ["Si", 0.4995, 0.9975, 0.5702], ["Si", 0.6689, 0.3337, 0.5717], ["Si", 0.8407, 0.6696, 0.5713], ["Si", 0.8283, 0.1615, 0.5697], ["C", 0.1656, 0.6636, 0.5603], ["C", 0.331, 0.9993, 0.5595], ["C", 0.1687, 0.1712, 0.5594], ["C", 0.3353, 0.5043, 0.5602], ["C", 0.5039, 0.8342, 0.5574], ["C", 0.5015, 0.3364, 0.5601], ["C", 0.6721, 0.6663, 0.558], ["C", 0.8317, 0.9972, 0.5581], ["C", 0.6634, 0.166, 0.5576], ["C", 0.8375, 0.5002, 0.5595], ["C", 0.0014, 0.8363, 0.5574], ["C", 0.9979, 0.3299, 0.5582], ["Si", 0.1661, 0.6655, 0.5199], ["Si", 0.3324, 0.9999, 0.5195], ["Si", 0.1673, 0.1679, 0.5196], ["Si", 0.3336, 0.501, 0.5199], ["Si", 0.5007, 0.8332, 0.5187], ["Si", 0.5002, 0.3341, 0.5198], ["Si", 0.6677, 0.6664, 0.519], ["Si", 0.8327, 0.9991, 0.5189], ["Si", 0.6659, 0.1666, 0.5188], ["Si", 0.8345, 0.5, 0.5196], ["Si", 0.0001, 0.8339, 0.5187], ["Si", 0.9999, 0.3331, 0.5191], ["C", 0.1667, 0.5, 0.5062], ["C", 0.3333, 0.8333, 0.5062], ["C", 0.1667, 1.0, 0.5062], ["C", 0.3333, 0.3333, 0.5062], ["C", 0.5, 0.6667, 0.5062], ["C", 0.5, 0.1667, 0.5062], ["C", 0.6667, 0.5, 0.5062], ["C", 0.8333, 0.8333, 0.5062], ["C", 0.6667, 1.0, 0.5062], ["C", 0.8333, 0.3333, 0.5062], ["C", 0.0, 0.6667, 0.5062], ["C", 0.0, 0.1667, 0.5062], ["Si", 0.1667, 0.5, 0.4667], ["Si", 0.3333, 0.8333, 0.4667], ["Si", 0.1667, 1.0, 0.4667], ["Si", 0.3333, 0.3333, 0.4667], ["Si", 0.5, 0.6667, 0.4667], ["Si", 0.5, 0.1667, 0.4667], ["Si", 0.6667, 0.5, 0.4667], ["Si", 0.8333, 0.8333, 0.4667], ["Si", 0.6667, 1.0, 0.4667], ["Si", 0.8333, 0.3333, 0.4667], ["Si", 0.0, 0.6667, 0.4667], ["Si", 0.0, 0.1667, 0.4667], ["C", 0.1667, 0.6667, 0.4535], ["C", 0.3333, 0.0, 0.4535], ["C", 0.1667, 0.1667, 0.4535], ["C", 0.3333, 0.5, 0.4535], ["C", 0.5, 0.8333, 0.4535], ["C", 0.5, 0.3333, 0.4535], ["C", 0.6667, 0.6667, 0.4535], ["C", 0.8333, 0.0, 0.4535], ["C", 0.6667, 0.1667, 0.4535], ["C", 0.8333, 0.5, 0.4535], ["C", 0.0, 0.8333, 0.4535], ["C", 0.0, 0.3333, 0.4535], ["Si", 0.1667, 0.6667, 0.4141], ["Si", 0.3333, 0.0, 0.4141], ["Si", 0.1667, 0.1667, 0.4141], ["Si", 0.3333, 0.5, 0.4141], ["Si", 0.5, 0.8333, 0.4141], ["Si", 0.5, 0.3333, 0.4141], ["Si", 0.6667, 0.6667, 0.4141], ["Si", 0.8333, 0.0, 0.4141], ["Si", 0.6667, 0.1667, 0.4141], ["Si", 0.8333, 0.5, 0.4141], ["Si", 0.0, 0.8333, 0.4141], ["Si", 0.0, 0.3333, 0.4141], ["C", 1.0, 0.5, 0.4011], ["C", 0.1667, 0.8333, 0.4011], ["C", 0.0, 0.0, 0.4011], ["C", 0.1667, 0.3333, 0.4011], ["C", 0.3333, 0.6667, 0.4011], ["C", 0.3333, 0.1667, 0.4011], ["C", 0.5, 0.5, 0.4011], ["C", 0.6667, 0.8333, 0.4011], ["C", 0.5, 1.0, 0.4011], ["C", 0.6667, 0.3333, 0.4011], ["C", 0.8333, 0.6667, 0.4011], ["C", 0.8333, 0.1667, 0.4011], ["Si", 1.0, 0.5, 0.3616], ["Si", 0.1667, 0.8333, 0.3616], ["Si", 0.0, 0.0, 0.3616], ["Si", 0.1667, 0.3333, 0.3616], ["Si", 0.3333, 0.6667, 0.3616], ["Si", 0.3333, 0.1667, 0.3616], ["Si", 0.5, 0.5, 0.3616], ["Si", 0.6667, 0.8333, 0.3616], ["Si", 0.5, 1.0, 0.3616], ["Si", 0.6667, 0.3333, 0.3616], ["Si", 0.8333, 0.6667, 0.3616], ["Si", 0.8333, 0.1667, 0.3616], ["C", 0.1667, 0.6667, 0.3485], ["C", 0.3333, 0.0, 0.3485], ["C", 0.1667, 0.1667, 0.3485], ["C", 0.3333, 0.5, 0.3485], ["C", 0.5, 0.8333, 0.3485], ["C", 0.5, 0.3333, 0.3485], ["C", 0.6667, 0.6667, 0.3485], ["C", 0.8333, 0.0, 0.3485], ["C", 0.6667, 0.1667, 0.3485], ["C", 0.8333, 0.5, 0.3485], ["C", 0.0, 0.8333, 0.3485], ["C", 0.0, 0.3333, 0.3485], ["H", 0.1667, 0.6667, 0.3261], ["H", 0.3333, 0.0, 0.3261], ["H", 0.1667, 0.1667, 0.3261], ["H", 0.3333, 0.5, 0.3261], ["H", 0.5, 0.8333, 0.3261], ["H", 0.5, 0.3333, 0.3261], ["H", 0.6667, 0.6667, 0.3261], ["H", 0.8333, 0.0, 0.3261], ["H", 0.6667, 0.1667, 0.3261], ["H", 0.8333, 0.5, 0.3261], ["H", 0.0, 0.8333, 0.3261], ["H", 0.0, 0.3333, 0.3261], ["Si", 0.9931, 0.4985, 0.0008], ["Si", 0.1666, 0.8383, 0.0004], ["Si", 0.0027, 0.0045, 0.9995], ["Si", 0.1705, 0.35, 0.9986], ["Si", 0.3351, 0.67, 0.0007], ["Si", 0.3287, 0.1673, 0.0006], ["Si", 0.5001, 0.5039, 0.0011], ["Si", 0.6664, 0.8362, 0.9995], ["Si", 0.5024, 0.0085, 0.0006], ["Si", 0.66, 0.33, 0.0011], ["Si", 0.8316, 0.6692, 0.0013], ["Si", 0.8364, 0.1786, 0.9991], ["C", 0.1638, 0.6683, 0.0118], ["C", 0.3332, 0.0029, 0.014], ["C", 0.1657, 0.1758, 0.0122], ["C", 0.3356, 0.5054, 0.014], ["C", 0.5006, 0.8388, 0.0123], ["C", 0.4957, 0.3339, 0.0131], ["C", 0.6662, 0.6709, 0.0142], ["C", 0.8346, 0.0065, 0.0105], ["C", 0.6691, 0.17, 0.0143], ["C", 0.8279, 0.4998, 0.0133], ["C", 0.9995, 0.8365, 0.0136], ["C", 0.0018, 0.3381, 0.0136], ["Si", 0.166, 0.667, 0.0522], ["Si", 0.3333, 0.0005, 0.0529], ["Si", 0.1664, 0.1689, 0.0521], ["Si", 0.3335, 0.5004, 0.0529], ["Si", 0.5002, 0.8342, 0.0523], ["Si", 0.4989, 0.333, 0.0527], ["Si", 0.6665, 0.6675, 0.0529], ["Si", 0.8339, 0.0014, 0.0517], ["Si", 0.6675, 0.1672, 0.053], ["Si", 0.8322, 0.4996, 0.0527], ["Si", 0.0, 0.8341, 0.0527], ["Si", 0.0005, 0.3337, 0.0526], ["C", 0.1667, 0.5, 0.0656], ["C", 0.3333, 0.8333, 0.0656], ["C", 0.1667, 1.0, 0.0656], ["C", 0.3333, 0.3333, 0.0656], ["C", 0.5, 0.6667, 0.0656], ["C", 0.5, 0.1667, 0.0656], ["C", 0.6667, 0.5, 0.0656], ["C", 0.8333, 0.8333, 0.0656], ["C", 0.6667, 1.0, 0.0656], ["C", 0.8333, 0.3333, 0.0656], ["C", 0.0, 0.6667, 0.0656], ["C", 0.0, 0.1667, 0.0656], ["Si", 0.1667, 0.5, 0.1051], ["Si", 0.3333, 0.8333, 0.1051], ["Si", 0.1667, 1.0, 0.1051], ["Si", 0.3333, 0.3333, 0.1051], ["Si", 0.5, 0.6667, 0.1051], ["Si", 0.5, 0.1667, 0.1051], ["Si", 0.6667, 0.5, 0.1051], ["Si", 0.8333, 0.8333, 0.1051], ["Si", 0.6667, 1.0, 0.1051], ["Si", 0.8333, 0.3333, 0.1051], ["Si", 0.0, 0.6667, 0.1051], ["Si", 0.0, 0.1667, 0.1051], ["C", 0.1667, 0.6667, 0.1182], ["C", 0.3333, 0.0, 0.1182], ["C", 0.1667, 0.1667, 0.1182], ["C", 0.3333, 0.5, 0.1182], ["C", 0.5, 0.8333, 0.1182], ["C", 0.5, 0.3333, 0.1182], ["C", 0.6667, 0.6667, 0.1182], ["C", 0.8333, 0.0, 0.1182], ["C", 0.6667, 0.1667, 0.1182], ["C", 0.8333, 0.5, 0.1182], ["C", 0.0, 0.8333, 0.1182], ["C", 0.0, 0.3333, 0.1182], ["Si", 0.1667, 0.6667, 0.1576], ["Si", 0.3333, 0.0, 0.1576], ["Si", 0.1667, 0.1667, 0.1576], ["Si", 0.3333, 0.5, 0.1576], ["Si", 0.5, 0.8333, 0.1576], ["Si", 0.5, 0.3333, 0.1576], ["Si", 0.6667, 0.6667, 0.1576], ["Si", 0.8333, 0.0, 0.1576], ["Si", 0.6667, 0.1667, 0.1576], ["Si", 0.8333, 0.5, 0.1576], ["Si", 0.0, 0.8333, 0.1576], ["Si", 0.0, 0.3333, 0.1576], ["C", 1.0, 0.5, 0.1706], ["C", 0.1667, 0.8333, 0.1706], ["C", 0.0, 0.0, 0.1706], ["C", 0.1667, 0.3333, 0.1706], ["C", 0.3333, 0.6667, 0.1706], ["C", 0.3333, 0.1667, 0.1706], ["C", 0.5, 0.5, 0.1706], ["C", 0.6667, 0.8333, 0.1706], ["C", 0.5, 1.0, 0.1706], ["C", 0.6667, 0.3333, 0.1706], ["C", 0.8333, 0.6667, 0.1706], ["C", 0.8333, 0.1667, 0.1706], ["Si", 1.0, 0.5, 0.2101], ["Si", 0.1667, 0.8333, 0.2101], ["Si", 0.0, 0.0, 0.2101], ["Si", 0.1667, 0.3333, 0.2101], ["Si", 0.3333, 0.6667, 0.2101], ["Si", 0.3333, 0.1667, 0.2101], ["Si", 0.5, 0.5, 0.2101], ["Si", 0.6667, 0.8333, 0.2101], ["Si", 0.5, 1.0, 0.2101], ["Si", 0.6667, 0.3333, 0.2101], ["Si", 0.8333, 0.6667, 0.2101], ["Si", 0.8333, 0.1667, 0.2101], ["C", 0.1667, 0.6667, 0.2233], ["C", 0.3333, 0.0, 0.2233], ["C", 0.1667, 0.1667, 0.2233], ["C", 0.3333, 0.5, 0.2233], ["C", 0.5, 0.8333, 0.2233], ["C", 0.5, 0.3333, 0.2233], ["C", 0.6667, 0.6667, 0.2233], ["C", 0.8333, 0.0, 0.2233], ["C", 0.6667, 0.1667, 0.2233], ["C", 0.8333, 0.5, 0.2233], ["C", 0.0, 0.8333, 0.2233], ["C", 0.0, 0.3333, 0.2233], ["H", 0.1667, 0.6667, 0.2456], ["H", 0.3333, 0.0, 0.2456], ["H", 0.1667, 0.1667, 0.2456], ["H", 0.3333, 0.5, 0.2456], ["H", 0.5, 0.8333, 0.2456], ["H", 0.5, 0.3333, 0.2456], ["H", 0.6667, 0.6667, 0.2456], ["H", 0.8333, 0.0, 0.2456], ["H", 0.6667, 0.1667, 0.2456], ["H", 0.8333, 0.5, 0.2456], ["H", 0.0, 0.8333, 0.2456], ["H", 0.0, 0.3333, 0.2456], ["O", 0.6753, 0.1795, 0.6533], ["O", 0.1911, 0.5619, 0.9272], ["O", 0.9526, 0.3093, 0.7132], ["B", 0.6154, 0.4673, 0.6978], ["O", 0.9189, 0.1002, 0.8642], ["B", 0.1685, 0.0015, 0.9633], ["O", 0.2557, 0.937, 0.7955], ["O", 0.991, 0.8102, 0.8655], ["Ti", 0.496, 0.0397, 0.6632], ["O", 0.476, 0.9291, 0.7881], ["B", 0.5347, 0.215, 0.7124], ["O", 0.2974, 0.1315, 0.9666], ["O", 0.1434, 0.7106, 0.7726], ["O", 0.6381, 0.4124, 0.7642], ["O", 0.0996, 0.5981, 0.8739], ["O", 0.6694, 0.6423, 0.9134], ["O", 0.8054, 0.1481, 0.6035], ["B", 0.6198, 0.6894, 0.7988], ["O", 0.596, 0.6791, 0.6479], ["B", 0.0008, 0.7862, 0.6175], ["B", 0.4863, 0.8241, 0.8022], ["B", 0.1581, 0.2782, 0.8064], ["B", 0.9865, 0.0396, 0.7883], ["B", 0.5, 0.318, 0.7557], ["O", 0.4581, 0.8668, 0.6473], ["O", 0.9462, 0.6096, 0.9204], ["O", 0.1958, 0.0416, 0.865], ["Ti", 0.6657, 0.6633, 0.9503], ["B", 0.0261, 0.59, 0.7626], ["B", 0.3987, 0.4356, 0.7842], ["O", 0.9934, 0.0084, 0.604], ["Ti", 0.1259, 0.6752, 0.9077], ["O", 0.1823, 0.5237, 0.6433], ["O", 0.8878, 0.5554, 0.7696], ["O", 0.049, 0.5039, 0.7445], ["B", 0.4947, 0.1863, 0.8243], ["O", 0.0387, 0.0014, 0.9657], ["O", 0.1799, 0.3978, 0.9649], ["O", 0.4475, 0.3036, 0.6489], ["O", 0.6062, 0.8119, 0.7982], ["O", 0.5999, 0.1092, 0.8858], ["B", 0.0123, 0.993, 0.6317], ["O", 0.1546, 0.3534, 0.6064], ["O", 0.3881, 0.2013, 0.8369], ["O", 0.3319, 0.1783, 0.6065], ["O", 0.8328, 0.3532, 0.9265], ["O", 0.6858, 0.3303, 0.6055], ["B", 0.932, 0.3807, 0.7345], ["B", 0.2321, 0.5352, 0.9521], ["O", 0.6576, 0.8047, 0.6052], ["O", 0.1056, 0.2512, 0.8329], ["B", 0.1256, 0.4952, 0.863], ["O", 0.4885, 0.4541, 0.6877], ["O", 0.524, 0.5416, 0.6063], ["B", 0.4013, 0.0006, 0.7922], ["O", 0.5095, 0.512, 0.967], ["O", 0.5137, 0.0363, 0.9669], ["O", 0.6738, 0.6027, 0.8659], ["B", 0.1415, 0.7983, 0.7932], ["O", 0.0814, 0.1848, 0.7852], ["O", 0.8968, 0.1174, 0.6827], ["B", 0.2837, 0.5165, 0.6589], ["B", 0.1224, 0.9039, 0.8764], ["O", 0.3846, 0.6306, 0.6742], ["B", 0.5585, 0.1669, 0.9534], ["O", 0.6341, 0.2994, 0.9675], ["O", 0.1682, 0.8713, 0.9662], ["O", 0.5053, 0.6791, 0.8546], ["O", 0.3629, 0.7172, 0.6061], ["O", 0.3305, 0.6578, 0.9669], ["O", 0.858, 0.0746, 0.7316], ["B", 0.8613, 0.9542, 0.7404], ["O", 0.5171, 0.5696, 0.7851], ["O", 0.6174, 0.752, 0.695], ["O", 0.9904, 0.4542, 0.6085], ["B", 0.0918, 0.4094, 0.6254], ["B", 0.5909, 0.6743, 0.6198], ["B", 0.642, 0.7116, 0.8594], ["B", 0.5183, 0.1582, 0.899], ["O", 0.0035, 0.8662, 0.6402], ["O", 0.6665, 0.8218, 0.9654], ["O", 0.389, 0.3331, 0.7658], ["O", 0.286, 0.4031, 0.8019], ["O", 0.7243, 0.4603, 0.8982], ["O", 0.9767, 0.2908, 0.6449], ["B", 0.3793, 0.6507, 0.8418], ["B", 0.8829, 0.3473, 0.9525], ["O", 0.8176, 0.8304, 0.7256], ["O", 0.425, 0.1897, 0.8858], ["O", 0.2562, 0.5351, 0.8516], ["O", 0.1312, 0.8183, 0.6055], ["O", 0.5014, 0.0869, 0.6999], ["Ti", 0.7987, 0.2776, 0.6262], ["B", 0.6295, 0.1108, 0.8581], ["O", 0.9114, 0.9524, 0.7665], ["O", 0.4913, 0.9786, 0.6042], ["O", 0.6304, 0.3479, 0.7003], ["O", 0.0287, 0.754, 0.8111], ["B", 0.9749, 0.1743, 0.659], ["O", 0.3561, 0.0572, 0.6456], ["B", 0.5299, 0.683, 0.6726], ["O", 0.759, 0.8518, 0.8592], ["B", 0.0147, 0.2347, 0.8537], ["O", 0.8698, 0.6879, 0.6055], ["O", 0.795, 0.3348, 0.7446], ["O", 0.9666, 0.4749, 0.9671], ["B", 0.3766, 0.1804, 0.6332], ["O", 0.8182, 0.6645, 0.9673], ["O", 0.8433, 0.2143, 0.9651], ["B", 0.784, 0.993, 0.8576], ["B", 0.7176, 0.7295, 0.7082], ["Ti", 0.9128, 0.8027, 0.8297], ["O", 0.7322, 0.6911, 0.8123], ["O", 0.9702, 0.9753, 0.8139], ["B", 0.8989, 0.1652, 0.7092], ["O", 0.4811, 0.1489, 0.7966], ["O", 0.4655, 0.2099, 0.7366], ["O", 0.6077, 0.192, 0.839], ["O", 0.5252, 0.1707, 0.9269], ["B", 0.4356, 0.8507, 0.6194], ["B", 0.7716, 0.4322, 0.7593], ["B", 0.4058, 0.3794, 0.6652], ["O", 0.1851, 0.8645, 0.8977], ["O", 0.2855, 0.3875, 0.6591], ["B", 0.3373, 0.1446, 0.863], ["O", 0.0423, 0.1034, 0.6493], ["B", 0.6932, 0.5691, 0.8923], ["B", 0.8342, 0.4735, 0.9151], ["O", 0.3767, 0.7352, 0.8206], ["O", 0.6781, 0.0201, 0.8492], ["O", 0.7212, 0.6007, 0.7063], ["O", 0.0192, 0.3533, 0.8659]]}, "structure_after_r2scan": {"lattice_angstrom": [[9.228, 5.328, 0.0], [-9.228, 5.328, 0.0], [0.0, 0.0, 47.93]], "sites_fractional": [["Si", 0.9982, 0.4903, 0.5733], ["Si", 0.1608, 0.8294, 0.5714], ["Si", 0.9991, 0.0015, 0.5706], ["Si", 0.1641, 0.3355, 0.5729], ["Si", 0.3375, 0.6733, 0.5717], ["Si", 0.3328, 0.1663, 0.5727], ["Si", 0.5038, 0.505, 0.572], ["Si", 0.6658, 0.8274, 0.5708], ["Si", 0.4975, 0.9956, 0.5702], ["Si", 0.6675, 0.3322, 0.5717], ["Si", 0.8392, 0.6681, 0.5711], ["Si", 0.8268, 0.1599, 0.5696], ["C", 0.1642, 0.6624, 0.5599], ["C", 0.33, 0.9977, 0.5592], ["C", 0.1679, 0.1695, 0.5596], ["C", 0.334, 0.5022, 0.5599], ["C", 0.5028, 0.8331, 0.5572], ["C", 0.5001, 0.3343, 0.56], ["C", 0.6711, 0.665, 0.5579], ["C", 0.8307, 0.9959, 0.5581], ["C", 0.6621, 0.1645, 0.5577], ["C", 0.836, 0.4989, 0.5595], ["C", 0.0004, 0.8354, 0.5574], ["C", 0.9968, 0.3282, 0.5582], ["Si", 0.1657, 0.6652, 0.5197], ["Si", 0.3322, 0.9995, 0.5195], ["Si", 0.1671, 0.1676, 0.5197], ["Si", 0.3334, 0.5005, 0.5198], ["Si", 0.5007, 0.8332, 0.5187], ["Si", 0.5, 0.3336, 0.5198], ["Si", 0.6677, 0.6663, 0.519], ["Si", 0.8324, 0.9988, 0.5189], ["Si", 0.6655, 0.1662, 0.5188], ["Si", 0.8342, 0.4998, 0.5196], ["Si", 1.0, 0.8338, 0.5188], ["Si", 0.9996, 0.3327, 0.5192], ["C", 0.1667, 0.5, 0.5062], ["C", 0.3333, 0.8333, 0.5062], ["C", 0.1667, 1.0, 0.5062], ["C", 0.3333, 0.3333, 0.5062], ["C", 0.5, 0.6667, 0.5062], ["C", 0.5, 0.1667, 0.5062], ["C", 0.6667, 0.5, 0.5062], ["C", 0.8333, 0.8333, 0.5062], ["C", 0.6667, 1.0, 0.5062], ["C", 0.8333, 0.3333, 0.5062], ["C", 0.0, 0.6667, 0.5062], ["C", 0.0, 0.1667, 0.5062], ["Si", 0.1667, 0.5, 0.4667], ["Si", 0.3333, 0.8333, 0.4667], ["Si", 0.1667, 1.0, 0.4667], ["Si", 0.3333, 0.3333, 0.4667], ["Si", 0.5, 0.6667, 0.4667], ["Si", 0.5, 0.1667, 0.4667], ["Si", 0.6667, 0.5, 0.4667], ["Si", 0.8333, 0.8333, 0.4667], ["Si", 0.6667, 1.0, 0.4667], ["Si", 0.8333, 0.3333, 0.4667], ["Si", 0.0, 0.6667, 0.4667], ["Si", 0.0, 0.1667, 0.4667], ["C", 0.1667, 0.6667, 0.4535], ["C", 0.3333, 0.0, 0.4535], ["C", 0.1667, 0.1667, 0.4535], ["C", 0.3333, 0.5, 0.4535], ["C", 0.5, 0.8333, 0.4535], ["C", 0.5, 0.3333, 0.4535], ["C", 0.6667, 0.6667, 0.4535], ["C", 0.8333, 0.0, 0.4535], ["C", 0.6667, 0.1667, 0.4535], ["C", 0.8333, 0.5, 0.4535], ["C", 0.0, 0.8333, 0.4535], ["C", 0.0, 0.3333, 0.4535], ["Si", 0.1667, 0.6667, 0.4141], ["Si", 0.3333, 0.0, 0.4141], ["Si", 0.1667, 0.1667, 0.4141], ["Si", 0.3333, 0.5, 0.4141], ["Si", 0.5, 0.8333, 0.4141], ["Si", 0.5, 0.3333, 0.4141], ["Si", 0.6667, 0.6667, 0.4141], ["Si", 0.8333, 0.0, 0.4141], ["Si", 0.6667, 0.1667, 0.4141], ["Si", 0.8333, 0.5, 0.4141], ["Si", 0.0, 0.8333, 0.4141], ["Si", 0.0, 0.3333, 0.4141], ["C", 1.0, 0.5, 0.4011], ["C", 0.1667, 0.8333, 0.4011], ["C", 0.0, 0.0, 0.4011], ["C", 0.1667, 0.3333, 0.4011], ["C", 0.3333, 0.6667, 0.4011], ["C", 0.3333, 0.1667, 0.4011], ["C", 0.5, 0.5, 0.4011], ["C", 0.6667, 0.8333, 0.4011], ["C", 0.5, 1.0, 0.4011], ["C", 0.6667, 0.3333, 0.4011], ["C", 0.8333, 0.6667, 0.4011], ["C", 0.8333, 0.1667, 0.4011], ["Si", 1.0, 0.5, 0.3616], ["Si", 0.1667, 0.8333, 0.3616], ["Si", 0.0, 0.0, 0.3616], ["Si", 0.1667, 0.3333, 0.3616], ["Si", 0.3333, 0.6667, 0.3616], ["Si", 0.3333, 0.1667, 0.3616], ["Si", 0.5, 0.5, 0.3616], ["Si", 0.6667, 0.8333, 0.3616], ["Si", 0.5, 1.0, 0.3616], ["Si", 0.6667, 0.3333, 0.3616], ["Si", 0.8333, 0.6667, 0.3616], ["Si", 0.8333, 0.1667, 0.3616], ["C", 0.1667, 0.6667, 0.3485], ["C", 0.3333, 0.0, 0.3485], ["C", 0.1667, 0.1667, 0.3485], ["C", 0.3333, 0.5, 0.3485], ["C", 0.5, 0.8333, 0.3485], ["C", 0.5, 0.3333, 0.3485], ["C", 0.6667, 0.6667, 0.3485], ["C", 0.8333, 0.0, 0.3485], ["C", 0.6667, 0.1667, 0.3485], ["C", 0.8333, 0.5, 0.3485], ["C", 0.0, 0.8333, 0.3485], ["C", 0.0, 0.3333, 0.3485], ["H", 0.1667, 0.6667, 0.3261], ["H", 0.3333, 0.0, 0.3261], ["H", 0.1667, 0.1667, 0.3261], ["H", 0.3333, 0.5, 0.3261], ["H", 0.5, 0.8333, 0.3261], ["H", 0.5, 0.3333, 0.3261], ["H", 0.6667, 0.6667, 0.3261], ["H", 0.8333, 0.0, 0.3261], ["H", 0.6667, 0.1667, 0.3261], ["H", 0.8333, 0.5, 0.3261], ["H", 0.0, 0.8333, 0.3261], ["H", 0.0, 0.3333, 0.3261], ["Si", 0.9937, 0.4953, 0.0004], ["Si", 0.1667, 0.8367, 0.0002], ["Si", 0.0021, 0.0021, 0.9996], ["Si", 0.1706, 0.3448, 0.9993], ["Si", 0.3332, 0.6664, 0.0003], ["Si", 0.3289, 0.1657, 0.0007], ["Si", 0.5006, 0.5019, 0.0008], ["Si", 0.6665, 0.8334, 0.999], ["Si", 0.5021, 0.0064, 0.0004], ["Si", 0.6609, 0.3281, 0.0009], ["Si", 0.8325, 0.667, 0.001], ["Si", 0.8366, 0.174, 1.0], ["C", 0.1636, 0.6666, 0.0116], ["C", 0.3336, 0.0012, 0.014], ["C", 0.1655, 0.1728, 0.0127], ["C", 0.3361, 0.5034, 0.014], ["C", 0.5, 0.8361, 0.0116], ["C", 0.4965, 0.3325, 0.0129], ["C", 0.6669, 0.6687, 0.0139], ["C", 0.834, 0.0028, 0.0109], ["C", 0.669, 0.1677, 0.0143], ["C", 0.8291, 0.4981, 0.013], ["C", 0.9992, 0.8342, 0.0136], ["C", 0.0024, 0.3358, 0.0139], ["Si", 0.1657, 0.6667, 0.052], ["Si", 0.3334, 0.0001, 0.0528], ["Si", 0.1663, 0.1683, 0.0522], ["Si", 0.3338, 0.5002, 0.0528], ["Si", 0.5001, 0.8337, 0.052], ["Si", 0.4988, 0.3328, 0.0525], ["Si", 0.6665, 0.6671, 0.0527], ["Si", 0.8337, 0.0005, 0.0518], ["Si", 0.6673, 0.1668, 0.0529], ["Si", 0.8323, 0.4992, 0.0525], ["Si", 0.9997, 0.8334, 0.0526], ["Si", 0.0006, 0.3335, 0.0527], ["C", 0.1667, 0.5, 0.0656], ["C", 0.3333, 0.8333, 0.0656], ["C", 0.1667, 1.0, 0.0656], ["C", 0.3333, 0.3333, 0.0656], ["C", 0.5, 0.6667, 0.0656], ["C", 0.5, 0.1667, 0.0656], ["C", 0.6667, 0.5, 0.0656], ["C", 0.8333, 0.8333, 0.0656], ["C", 0.6667, 1.0, 0.0656], ["C", 0.8333, 0.3333, 0.0656], ["C", 0.0, 0.6667, 0.0656], ["C", 0.0, 0.1667, 0.0656], ["Si", 0.1667, 0.5, 0.1051], ["Si", 0.3333, 0.8333, 0.1051], ["Si", 0.1667, 1.0, 0.1051], ["Si", 0.3333, 0.3333, 0.1051], ["Si", 0.5, 0.6667, 0.1051], ["Si", 0.5, 0.1667, 0.1051], ["Si", 0.6667, 0.5, 0.1051], ["Si", 0.8333, 0.8333, 0.1051], ["Si", 0.6667, 1.0, 0.1051], ["Si", 0.8333, 0.3333, 0.1051], ["Si", 0.0, 0.6667, 0.1051], ["Si", 0.0, 0.1667, 0.1051], ["C", 0.1667, 0.6667, 0.1182], ["C", 0.3333, 0.0, 0.1182], ["C", 0.1667, 0.1667, 0.1182], ["C", 0.3333, 0.5, 0.1182], ["C", 0.5, 0.8333, 0.1182], ["C", 0.5, 0.3333, 0.1182], ["C", 0.6667, 0.6667, 0.1182], ["C", 0.8333, 0.0, 0.1182], ["C", 0.6667, 0.1667, 0.1182], ["C", 0.8333, 0.5, 0.1182], ["C", 0.0, 0.8333, 0.1182], ["C", 0.0, 0.3333, 0.1182], ["Si", 0.1667, 0.6667, 0.1576], ["Si", 0.3333, 0.0, 0.1576], ["Si", 0.1667, 0.1667, 0.1576], ["Si", 0.3333, 0.5, 0.1576], ["Si", 0.5, 0.8333, 0.1576], ["Si", 0.5, 0.3333, 0.1576], ["Si", 0.6667, 0.6667, 0.1576], ["Si", 0.8333, 0.0, 0.1576], ["Si", 0.6667, 0.1667, 0.1576], ["Si", 0.8333, 0.5, 0.1576], ["Si", 0.0, 0.8333, 0.1576], ["Si", 0.0, 0.3333, 0.1576], ["C", 1.0, 0.5, 0.1706], ["C", 0.1667, 0.8333, 0.1706], ["C", 0.0, 0.0, 0.1706], ["C", 0.1667, 0.3333, 0.1706], ["C", 0.3333, 0.6667, 0.1706], ["C", 0.3333, 0.1667, 0.1706], ["C", 0.5, 0.5, 0.1706], ["C", 0.6667, 0.8333, 0.1706], ["C", 0.5, 1.0, 0.1706], ["C", 0.6667, 0.3333, 0.1706], ["C", 0.8333, 0.6667, 0.1706], ["C", 0.8333, 0.1667, 0.1706], ["Si", 1.0, 0.5, 0.2101], ["Si", 0.1667, 0.8333, 0.2101], ["Si", 0.0, 0.0, 0.2101], ["Si", 0.1667, 0.3333, 0.2101], ["Si", 0.3333, 0.6667, 0.2101], ["Si", 0.3333, 0.1667, 0.2101], ["Si", 0.5, 0.5, 0.2101], ["Si", 0.6667, 0.8333, 0.2101], ["Si", 0.5, 1.0, 0.2101], ["Si", 0.6667, 0.3333, 0.2101], ["Si", 0.8333, 0.6667, 0.2101], ["Si", 0.8333, 0.1667, 0.2101], ["C", 0.1667, 0.6667, 0.2233], ["C", 0.3333, 0.0, 0.2233], ["C", 0.1667, 0.1667, 0.2233], ["C", 0.3333, 0.5, 0.2233], ["C", 0.5, 0.8333, 0.2233], ["C", 0.5, 0.3333, 0.2233], ["C", 0.6667, 0.6667, 0.2233], ["C", 0.8333, 0.0, 0.2233], ["C", 0.6667, 0.1667, 0.2233], ["C", 0.8333, 0.5, 0.2233], ["C", 0.0, 0.8333, 0.2233], ["C", 0.0, 0.3333, 0.2233], ["H", 0.1667, 0.6667, 0.2456], ["H", 0.3333, 0.0, 0.2456], ["H", 0.1667, 0.1667, 0.2456], ["H", 0.3333, 0.5, 0.2456], ["H", 0.5, 0.8333, 0.2456], ["H", 0.5, 0.3333, 0.2456], ["H", 0.6667, 0.6667, 0.2456], ["H", 0.8333, 0.0, 0.2456], ["H", 0.6667, 0.1667, 0.2456], ["H", 0.8333, 0.5, 0.2456], ["H", 0.0, 0.8333, 0.2456], ["H", 0.0, 0.3333, 0.2456], ["O", 0.6731, 0.1727, 0.6534], ["O", 0.2077, 0.5386, 0.9252], ["O", 0.9983, 0.2422, 0.7202], ["B", 0.5585, 0.3878, 0.6993], ["O", 0.9277, 0.0661, 0.8516], ["B", 0.1678, 0.0012, 0.9634], ["O", 0.3185, 0.899, 0.7931], ["O", 0.0196, 0.7757, 0.8608], ["Ti", 0.4929, 0.0291, 0.6627], ["O", 0.5258, 0.8753, 0.7808], ["B", 0.521, 0.1395, 0.7152], ["O", 0.2965, 0.1316, 0.9668], ["O", 0.1834, 0.6789, 0.7683], ["O", 0.6743, 0.3654, 0.764], ["O", 0.1365, 0.5612, 0.8691], ["O", 0.6777, 0.6344, 0.9126], ["O", 0.8006, 0.1445, 0.6033], ["B", 0.6509, 0.6197, 0.7975], ["O", 0.6025, 0.6744, 0.6473], ["B", 0.9998, 0.7845, 0.6173], ["B", 0.52, 0.7568, 0.7927], ["B", 0.1474, 0.2339, 0.7962], ["B", 0.015, 0.9941, 0.7793], ["B", 0.5367, 0.2523, 0.7602], ["O", 0.446, 0.8558, 0.6467], ["O", 0.9667, 0.5828, 0.9135], ["O", 0.2323, 0.9961, 0.8561], ["Ti", 0.6687, 0.6593, 0.9497], ["B", 0.0646, 0.5534, 0.7602], ["B", 0.4179, 0.3585, 0.7884], ["O", 0.9905, 0.0061, 0.6042], ["Ti", 0.1471, 0.6403, 0.9023], ["O", 0.1808, 0.5208, 0.6429], ["O", 0.9254, 0.5225, 0.7655], ["O", 0.0885, 0.4562, 0.7458], ["B", 0.5461, 0.1304, 0.8252], ["O", 0.0376, 0.0005, 0.9658], ["O", 0.1825, 0.3857, 0.9653], ["O", 0.3782, 0.3019, 0.6477], ["O", 0.6327, 0.733, 0.7882], ["O", 0.5811, 0.0614, 0.8927], ["B", 0.0101, 0.9908, 0.6318], ["O", 0.1537, 0.3518, 0.6064], ["O", 0.4426, 0.1626, 0.833], ["O", 0.3325, 0.1669, 0.6064], ["O", 0.8404, 0.3331, 0.9266], ["O", 0.6831, 0.3285, 0.6056], ["B", 0.973, 0.3306, 0.736], ["B", 0.2365, 0.5204, 0.952], ["O", 0.6537, 0.801, 0.6049], ["O", 0.0495, 0.231, 0.815], ["B", 0.1581, 0.4561, 0.8578], ["O", 0.4248, 0.3752, 0.6953], ["O", 0.5241, 0.5376, 0.6057], ["B", 0.4628, 0.9535, 0.7893], ["O", 0.5121, 0.5102, 0.9665], ["O", 0.5123, 0.0349, 0.9666], ["O", 0.6834, 0.5661, 0.8664], ["B", 0.1934, 0.7689, 0.7895], ["O", 0.0968, 0.1392, 0.7742], ["O", 0.8806, 0.1144, 0.6803], ["B", 0.2631, 0.5024, 0.662], ["B", 0.1551, 0.8667, 0.8704], ["O", 0.3873, 0.6145, 0.6727], ["B", 0.5551, 0.1655, 0.9535], ["O", 0.6372, 0.298, 0.9671], ["O", 0.1683, 0.8717, 0.9662], ["O", 0.5358, 0.6527, 0.848], ["O", 0.358, 0.7112, 0.6053], ["O", 0.3231, 0.6479, 0.9664], ["O", 0.8553, 0.9852, 0.7222], ["B", 0.8709, 0.8788, 0.7346], ["O", 0.5382, 0.4827, 0.7957], ["O", 0.6116, 0.7025, 0.6955], ["O", 0.9885, 0.4526, 0.6082], ["B", 0.088, 0.4071, 0.625], ["B", 0.5916, 0.6697, 0.6191], ["B", 0.6664, 0.6768, 0.856], ["B", 0.5098, 0.1329, 0.9007], ["O", 0.0034, 0.8649, 0.6402], ["O", 0.6691, 0.818, 0.9649], ["O", 0.4218, 0.2579, 0.7714], ["O", 0.2893, 0.335, 0.7992], ["O", 0.7209, 0.4381, 0.9026], ["O", 0.9726, 0.2882, 0.6439], ["B", 0.4079, 0.6034, 0.8343], ["B", 0.8879, 0.3341, 0.953], ["O", 0.8093, 0.7415, 0.7242], ["O", 0.4322, 0.1659, 0.8827], ["O", 0.2857, 0.4927, 0.8455], ["O", 0.13, 0.8162, 0.6054], ["O", 0.4879, 0.0172, 0.7006], ["Ti", 0.7934, 0.2732, 0.626], ["B", 0.6342, 0.0487, 0.8678], ["O", 0.9478, 0.8969, 0.7584], ["O", 0.4858, 0.9736, 0.6042], ["O", 0.5716, 0.2675, 0.7006], ["O", 0.0808, 0.7326, 0.8071], ["B", 0.9711, 0.173, 0.6581], ["O", 0.3626, 0.0746, 0.6494], ["B", 0.5308, 0.6624, 0.6716], ["O", 0.7889, 0.8136, 0.8537], ["B", 0.0104, 0.2042, 0.8423], ["O", 0.8686, 0.6866, 0.6054], ["O", 0.8324, 0.2972, 0.7419], ["O", 0.9694, 0.4659, 0.9666], ["B", 0.3588, 0.1813, 0.6344], ["O", 0.8209, 0.6613, 0.9667], ["O", 0.8469, 0.2034, 0.966], ["B", 0.7989, 0.9477, 0.8568], ["B", 0.6985, 0.6572, 0.7068], ["Ti", 0.9574, 0.7772, 0.8241], ["O", 0.7758, 0.6472, 0.8103], ["O", 0.0068, 0.9439, 0.806], ["B", 0.9098, 0.1112, 0.708], ["O", 0.5548, 0.0952, 0.7979], ["O", 0.5032, 0.1354, 0.7432], ["O", 0.6383, 0.1212, 0.844], ["O", 0.5135, 0.1714, 0.9275], ["B", 0.4284, 0.8433, 0.6186], ["B", 0.8094, 0.3936, 0.7569], ["B", 0.3412, 0.3405, 0.6721], ["O", 0.2174, 0.8319, 0.8922], ["O", 0.2259, 0.3647, 0.6713], ["B", 0.3696, 0.109, 0.8578], ["O", 0.0404, 0.101, 0.6495], ["B", 0.6968, 0.5474, 0.8939], ["B", 0.8428, 0.4516, 0.9144], ["O", 0.4048, 0.6694, 0.8101], ["O", 0.6813, 0.951, 0.8665], ["O", 0.6788, 0.5195, 0.7027], ["O", 0.0504, 0.3151, 0.8607]]}, "definitions": "The barrier for holes is the channel's valence edge less the insulator's, and that for electrons is the insulator's conduction edge less the channel's. By our own rule, the glass's valence edge passes over one filled level for every 20 anions, which in oxides usually puts it 0.2 to 0.7 eV under the highest, and with nitrogen can put it further. Its conduction edge passes over up to as many empty levels that are spread over fewer than ten atoms.", "run_times": ["r²SCAN and HSE06 on the channel's crystal (8 atoms): 8 s on 16 vCPUs (Intel Xeon).", "melt, quench and vibrations of the glass with PET-MAD, 6 runs (130 atoms): 2,050 to 2,421 s each on 4 vCPUs (Intel Xeon).", "r²SCAN relaxation of the glass in the DFT code, 6 runs (130 atoms): 234 to 874 s each on 16 vCPUs (AMD EPYC).", "levels of the glass in the DFT code, once with HSE06 and twice with dielectric-dependent PBE0, 6 runs (130 atoms): 256 to 439 s each on 16 vCPUs (AMD EPYC).", "melt and quench of the insulator on the channel with PET-MAD, 10 runs (300 atoms): 1,694 to 3,412 s each on 16 vCPUs (AMD EPYC).", "r²SCAN relaxation of the stack in the DFT code, 10 runs (396 atoms): 283 to 618 s each on 16 vCPUs (Intel Xeon)."]}